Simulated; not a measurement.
{"formula": "Li5TaO5", "space_group": "C2/c", "property": "relaxed structure and formation energy", "method": {"name": "r²SCAN", "program": "dft", "known_error": "On oxides and halides in our tests, it missed measured formation enthalpies by 0.07 eV per atom and volumes by 1% on average. Its competing phases and elements may have used any of our builds. Put on one zero, their energies agreed within 0.13 meV per atom in nine of ten, but about one magnetic run in fifty ended in another state."}, "notes": ["A learned potential took the relaxation's first steps, and DFT finished it. No distortion of lower symmetry was looked for, except any that an order of spins or orbitals brings, so the crystal may be unstable against one.", "The values with spin–orbit coupling rest on a further run, with no atom moved. All the others leave it out.", "The hull is built from a list of measured and predicted phases of these elements, in the same method. Most of those were relaxed by a learned potential and then loosely by DFT, which in a few left the potential's cell as it was.", "In our tests the cohesive energies of 22 transition metals missed by 0.4 eV per atom on average, and a compound carries its elements' errors in proportion.", "A label such as Li1 counts that element's sites, in the structure's order.", "The formation energy is relative to bcc Li, bcc Ta and O₂ molecules.", "The relaxed crystal is itself among the listed phases, one from the Materials Project.", "In a wide-gap oxide of Ti, V, Nb, Ta, Mo or W, the gap in r²SCAN is typically 0 to 15% below the measured edge of absorption, by our tests."], "structure": {"cell": {"a": 5.664, "b": 9.209, "c": 8.971, "beta": 104.5}, "sites": [["Li", "4e", 0, 0.1703, 0.25], ["Li", "8f", 0.1243, 0.3256, 0.0601], ["Li", "8f", 0.1583, 0.1148, 0.5415], ["Ta", "4e", 0, 0.5875, 0.25], ["O", "4e", 0, 0.3855, 0.25], ["O", "8f", 0.1586, 0.3312, 0.6061], ["O", "8f", 0.1871, 0.1127, 0.0883]], "relaxed_in": "r²SCAN", "before_relaxation": {"source": "a calculated one from the Materials Project", "space_group": "C2/c", "cell": {"a": 5.738, "b": 9.366, "c": 9.096, "beta": 104.69}, "sites": [["Li", "4e", 0, 0.173, 0.25], ["Li", "8f", 0.1278, 0.326, 0.0605], ["Li", "8f", 0.1596, 0.1164, 0.5408], ["Ta", "4e", 0, 0.5884, 0.25], ["O", "4e", 0, 0.3868, 0.25], ["O", "8f", 0.1565, 0.3306, 0.6063], ["O", "8f", 0.1868, 0.1133, 0.0895]]}}, "values": {"formation_energy_eV_per_atom": -2.488, "energy_above_hull_meV_per_atom": 42, "cohesive_energy_eV_per_atom": 5.22, "band_gap_eV": 4.42, "gap_is_direct": false, "least_direct_gap_eV": 4.48, "density_g_per_cm3": 4.34, "volume_Å3_per_atom": 10.3, "magnetic_order": "none", "formation_energy_with_spin_orbit_eV_per_atom": -2.487, "band_gap_with_spin_orbit_eV": 4.42, "least_direct_gap_with_spin_orbit_eV": 4.48, "dimensions_of_bonding": 3, "is_polar": false, "nearest_neighbours_Å": {"Ta–O": 1.86, "Li–O": 1.9}, "neighbours": {"Li1": "5 O (1 at 1.98, 2 at 2.04 and 2 at 2.07 Å)", "Li2": "4 O at 1.90 to 2.07 Å [LiO₄, with angles of 87 to 146°]", "Li3": "5 O at 1.94 to 2.33 Å [LiO₅ square pyramid]", "Ta": "5 O (1 at 1.86, 2 at 1.90 and 2 at 2.00 Å)", "O1": "1 Ta at 1.86 Å and 5 Li (1 at 1.98, 2 at 2.07 and 2 at 2.33 Å)", "O2": "4 Li at 1.90 to 2.08 Å and 1 Ta at 1.90 Å", "O3": "5 Li at 1.99 to 2.13 Å and 1 Ta at 2.00 Å"}, "shortest_distances_of_other_pairs_Å": {"Li–Li": 2.43, "Li–Ta": 2.81}, "lowest_mixture_of_other_formulas": [{"formula": "Li8Ta2O9", "space_group": "P-1", "share_of_atoms": 0.864, "formation_energy_eV_per_atom": -2.616, "structure_is_by_analogy": true}, {"formula": "Li2O", "space_group": "Fm-3m", "share_of_atoms": 0.136, "formation_energy_eV_per_atom": -1.982, "structure_is_from": "the Materials Project"}], "energy_above_that_mixture_meV_per_atom": 42}, "notes_on_the_results": {"notes": ["Through its 5 O, Li1 shares edges with 6 Li and 2 Ta, and corners with 6 Li (Li–O–Li 111 to 168°) and 1 Ta. Through its 4 O, Li2 shares edges with 4 Li and 1 Ta, and corners with 7 Li (Li–O–Li 100 to 168°) and 2 Ta. Through its 5 O, Li3 shares edges with 6 Li and 1 Ta, and corners with 6 Li (Li–O–Li 100 to 180°) and 3 Ta. Through its 5 O, Ta shares edges with 6 Li, and corners with 11 Li.", "Another structure of this formula, one from the Materials Project in space group C2/m, lies 38 meV per atom below the crystal. That structure has a formation energy of −2.526 eV per atom and 9.7 Å³ per atom, and is listed with 11 atoms in its primitive cell. On its own mesh of k-points, that structure's gap is 4.3 eV in r²SCAN.", "No moments survive from a start with parallel spins.", "The band gap is indirect, from a point near k = (0.01, 0.75, −0.35) to Γ. The least direct gap lies at a point near k = (0, 0, 0.08). Here k is in the reciprocal axes of the conventional cell."]}, "run_times": {"relaxation_and_ground_state": ["The learned potential PET-MAD, first guess at the structure, which DFT may not use (22 atoms): 16 s on 4 vCPUs (AMD EPYC).", "r²SCAN single point, 2 runs (22 atoms): 8 s (30 k-points) and 15 s (45 k-points, spin-polarised) on 4 vCPUs (AMD EPYC).", "r²SCAN single point (22 atoms, 196 k-points): 9 s on 16 vCPUs (AMD EPYC).", "r²SCAN relaxation (22 atoms, 45 k-points, 6 steps): 5 s on 16 vCPUs (AMD EPYC).", "r²SCAN single point with band energies (22 atoms, 45 k-points, bands at 104 k-points): 9 s on 16 vCPUs (AMD EPYC).", "r²SCAN single point with band energies, 2 runs (22 atoms, 45 k-points): 10 s (bands at 24 k-points) and 10 s (bands at 25 k-points) on 4 vCPUs (AMD EPYC).", "r²SCAN+SOC single point with band energies (22 atoms, 30 k-points, bands at 13 k-points): 8 s on 16 vCPUs (AMD EPYC).", "Together these used 12 vCPU-minutes."]}}